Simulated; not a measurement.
{"formula": "Ba5Ta2O9Cl2", "space_group": "P6_3/mmc", "property": "orbital make-up of the electronic states", "method": {"name": "r²SCAN, with Löwdin's projections of the states", "program": "our DFT code", "known_error": "In our tests on 61 crystals, our DFT code and VASP agreed within 0.05 eV on a centre and 1 point on a share nine times in ten, but another choice of orbitals often changes a share by 10 to 60% of itself, and typically moves a centre by 0.1 eV, or by 0.3 for an early metal's d and 0.7 for a metal's p."}, "notes": ["Our DFT code projects the states on free atoms' orbitals, made orthogonal by Löwdin's method, and our own script averages over energy, so counts and shares are approximate.", "A shell's centre is the mean energy of the middle 80% of its filled states, over all its element's atoms, and its marks are the means around their 10% and 90% points. Its count includes its share of the bonds, so a formally empty shell has one too.", "What a shell has below the lowest energy that is counted, as in the 2s bands of N, O and F, is left out, so its count can be short.", "Energies are from the valence-band top, and states are counted down to −12 eV, or −17 for Ba 5p. A shell may have gaps between its marks, so its centre is a mean and needn't be a level. Weight in a distant band can pull a mark far out, and the centre too.", "The shares of the highest filled and the lowest empty state are means over any states that are degenerate with them. Those within 0.3 eV can differ, since a flatter band nearby can outweigh that state.", "The empty d shell of Ba is projected on for the shares, and not for the counts.", "The d shell of Ba is wide enough to take in part of the neighbours' states, so its weight in the filled states can be too high.", "These states are calculated without spin–orbit coupling, which would split Ba 5p and Ta 5d.", "The remaining notes are on the crystal's structure and ground state.", "In a wide-gap oxide of Ti, V, Nb, Ta, Mo or W, the gap in r²SCAN is typically 0 to 15% below the measured edge of absorption, by our tests."], "caution": "Some of these results are doubtful; see the notes after them.", "structure": {"cell": {"a": 5.966, "c": 24.959}, "sites": [["Ba", "2c", "1/3", "2/3", 0.25], ["Ba", "4f", "1/3", "2/3", 0.0822], ["Ba", "4f", "1/3", "2/3", 0.6725], ["Ta", "4e", 0, 0, 0.1898], ["O", "6h", 0.852, 0.704, 0.25], ["O", "12k", 0.1628, 0.3256, 0.1557], ["Cl", "4f", "1/3", "2/3", 0.5473]], "relaxed_in": "r²SCAN", "starting_structure": "a measured one from the Crystallography Open Database"}, "values": {"filled_shells": {"Ba 5p": {"electrons_per_atom": 5.9, "centre_eV": -10.91, "lower_mark_eV": -11.2, "upper_mark_eV": -10.0}, "Ta 5d": {"electrons_per_atom": 2.5, "centre_eV": -3.14, "lower_mark_eV": -4.1, "upper_mark_eV": -2.2}, "O 2p": {"electrons_per_atom": 5.1, "centre_eV": -1.78, "lower_mark_eV": -3.5, "upper_mark_eV": -0.4}, "Cl 3p": {"electrons_per_atom": 5.8, "centre_eV": -2.34, "lower_mark_eV": -2.7, "upper_mark_eV": -2.0}}, "shares_within_0.3_eV_of_the_valence_band_top_percent": {"O 2p": 95, "Ba 5d": 3, "the rest": 2}, "shares_within_0.3_eV_of_the_conduction_band_bottom_percent": {"Ba 5d": 13, "Ta 5d": 3, "O 2p": 2, "Cl 3p": 1, "the rest": 81}, "shares_of_the_highest_filled_state_percent": {"O 2p": 99, "the rest": 1}, "shares_of_the_lowest_empty_state_percent": {"Ba 5d": 10, "Ta 5d": 2, "O 2p": 1, "the rest": 86}}, "ground_state": {"method": "r²SCAN", "program": "our DFT code", "energy_above_hull_meV_per_atom": 0, "magnetic_order": "none"}, "notes_on_the_results": {"notes": ["The highest energy at which Ba 5p holds most of the states is −10.40 eV, and the next band begins 6.50 eV above that.", "The rest of the states lies in shells that aren't named, such as most elements' outer s, or in no orbital, as between the atoms. At the conduction-band bottom it is so large that the named shells are a poor description. Most metals' empty p shells aren't projected on, so their neighbours' counts and shares take in part of that weight."]}, "run_times": {"this_property": ["Our DFT code, r²SCAN single point with density of states, 2 runs (36 atoms, 75 k-points, 363-point k-mesh for the density of states): 55 to 61 s each on 16 vCPUs (AMD EPYC).", "Of these, the runs added for the analysis of the shells (methods run: r²SCAN) used 15 vCPU-minutes.", "Of these, the runs added for the analysis of the band edges (methods run: r²SCAN) used 16 vCPU-minutes.", "A calculation may also rest on runs that weren't added for it."]}}